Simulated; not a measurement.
{"formula": "Ti2CoRh", "space_group": "P4/mmm", "property": "orbital make-up of the electronic states", "method": {"name": "r²SCAN, with Löwdin's projections of the states", "program": "our DFT code", "known_error": "In our tests on 61 crystals, our DFT code and VASP agreed within 0.05 eV on a centre and 1 point on a share nine times in ten, but another choice of orbitals often changes a share by 10 to 60% of itself, and typically moves a centre by 0.1 eV, or by 0.3 for an early metal's d and 0.7 for a metal's p."}, "notes": ["Our DFT code projects the states on free atoms' orbitals, made orthogonal by Löwdin's method, and our own script averages over energy, so counts and shares are approximate.", "A shell's centre is the mean energy of the middle 80% of its filled states, over all its element's atoms, and its marks are the means around their 10% and 90% points. Its count includes its share of the bonds, so a formally empty shell has one too.", "Energies are from the Fermi level, and states are counted down to −12 eV, or −17 for Ti 3d. A shell may have gaps between its marks, so its centre is a mean and needn't be a level. Weight in a distant band can pull a mark far out, and the centre too.", "Densities of states are of both spins, and are converged to about 5%, except beside narrow peaks and in dips. Those at the Fermi level are averaged over about 0.1 eV, so beside a steep edge they take in its tail.", "The rest of the states lies in shells that aren't named, such as most elements' outer s, or in no orbital, as between the atoms. Most metals' empty p shells aren't projected on, so their neighbours' counts and shares take in part of that weight.", "The remaining notes are on the crystal's structure and ground state.", "r²SCAN puts the magnetic metals Cr, Fe and Co too low in energy beside many of their compounds, so one that has been made can seem unstable, most of all where that element is among its competing phases.", "r²SCAN can give a metal moments that are too large, or that the real one lacks, and can choose the wrong order."], "structure": {"cell": {"a": 4.31, "c": 3.05}, "sites": [["Ti", "2e", 0, 0.5, 0.5], ["Co", "1a", 0, 0, 0], ["Rh", "1c", 0.5, 0.5, 0]], "relaxed_in": "r²SCAN", "starting_structure": "a calculated one from the Alexandria database"}, "values": {"filled_shells": {"Ti 3d": {"electrons_per_atom": 2.9, "centre_eV": -2.45, "lower_mark_eV": -4.7, "upper_mark_eV": -0.4}, "Co 3d": {"electrons_per_atom": 7.8, "centre_eV": -2.59, "lower_mark_eV": -4.2, "upper_mark_eV": -1.4}, "Rh 4d": {"electrons_per_atom": 8.3, "centre_eV": -3.81, "lower_mark_eV": -5.0, "upper_mark_eV": -2.2}}, "states_at_the_fermi_level_per_eV_per_atom": 0.75, "mean_states_per_eV_per_atom_in_ranges_from_the_fermi_level": {"−1.5 to 0 eV": 0.64, "−0.3 to 0 eV": 0.69, "0 to 0.3 eV": 0.8, "0 to 1.5 eV": 1.5}, "shares_at_the_fermi_level_percent": {"Ti 3d": 63, "Rh 4d": 16, "Co 3d": 8, "the rest": 14}, "states_at_the_fermi_level_per_eV_per_atom_of_its_element": {"Ti 3d": 0.95, "Co 3d": 0.23, "Rh 4d": 0.48}}, "ground_state": {"method": "r²SCAN", "program": "our DFT code", "energy_above_hull_meV_per_atom": 14, "magnetic_order": "ferromagnetic"}, "notes_on_the_results": {"notes": ["Within 1.5 eV of the Fermi level the density of states, per eV and atom and averaged over about 0.1 eV, is highest (2.03) at +1.00 eV. Within 1.5 eV of the Fermi level it is lowest (0.41) at −0.75 eV."]}, "run_times": {"this_property": ["Our DFT code, r²SCAN single point with density of states (4 atoms, 768 k-points, 4,725-point k-mesh for the density of states, spin-polarised): 73 s on 4 vCPUs (Intel Xeon)."]}}